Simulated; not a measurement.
{"formula": "KCrF3", "space_group": "I4/mcm", "property": "magnetic ordering temperature, exchange couplings and magnons", "method": {"name": "r²SCAN+U (U = 1 eV on Cr) fit to collinear orders' energies, with a classical Monte Carlo", "program": "The DFT code and UppASD 6.0.2", "known_error": "On oxides and fluorides with a U it was mostly too low, and came within a quarter of the measured ordering temperature for 7 of 9 in our first test but only 1 of 11 in a second, where it gave 0.1 to 2 times the measured one, and it was far too high for a ferromagnetic iodide."}, "notes": ["The couplings are from the energies of collinear orders, with the relaxed crystal held. 14 runs were made, in cells of up to 20 atoms. The k-meshes have 32 to 75 points.", "The Curie–Weiss temperature is much rougher than an ordering temperature, and can have the wrong sign where couplings compete.", "A coupling's neighbours are the number of such pairs that an atom of its first site has, on average.", "With the same couplings, quantum spins S would have mean-field and Curie–Weiss temperatures (S + 1)/S times as large as these classical ones.", "With a U the couplings and magnons may still be too strong. Classical spins order too low, which can hide that in the temperature.", "The remaining notes are on the crystal's structure and ground state.", "In our tests on five chlorides and bromides, the gap in r²SCAN with a U was up to 1.5 eV too narrow. We have tested no fluoride, whose gap may be several eV too narrow.", "r²SCAN+U can choose the wrong magnetic order, or give one to a crystal that really has none."], "caution": "Some of these results are doubtful; see the notes after them.", "structure": {"cell": {"a": 6.055, "c": 8.004}, "sites": [["K", "4a", 0, 0, 0.25], ["Cr", "4d", 0, 0.5, 0], ["F", "4b", 0, 0.5, 0.25], ["F", "8h", 0.2297, 0.7297, 0]], "relaxed_in": "r²SCAN+U (U = 1 eV on Cr)", "starting_structure": "a measured one from the Crystallography Open Database"}, "values": {"neel_temperature_K": 95, "mean_field_temperature_K": 158, "curie_weiss_temperature_K": 125, "model_keeps_the_order": true, "magnon_bandwidth_meV": 39, "fastest_magnon_speed_km_per_s": 3.0, "mean_spins_with_what_they_induce_μB": {"Cr": 4.0}, "chief_couplings": [{"pair": "Cr–Cr", "distance_Å": 4.0, "neighbours": 2, "spins": "opposed", "J_meV": -1.9}, {"pair": "Cr–Cr", "distance_Å": 4.28, "neighbours": 4, "spins": "parallel", "J_meV": 9.2}, {"pair": "Cr–Cr", "distance_Å": 5.86, "neighbours": 4, "spins": "opposed", "J_meV": -0.13}, {"pair": "Cr–Cr", "distance_Å": 6.06, "neighbours": 4, "spins": "parallel", "J_meV": 0.17}, {"pair": "Cr–Cr", "distance_Å": 8.0, "neighbours": 2, "spins": "parallel", "J_meV": -0.6}]}, "measured": ["Measured: Curie-Weiss temperature 0 K (fitted 85-350 K).", "Measured: Curie-Weiss temperature 2.7 K (magnetic susceptibility).", "Measured: Curie-Weiss temperature 5 K (tetragonally distorted perovskite).", "Measured: Néel temperature 46 K (magnetic susceptibility)."], "ground_state": {"method": "r²SCAN+U", "program": "dft", "energy_above_hull_meV_per_atom": 46, "magnetic_order": "antiferromagnetic"}, "notes_on_the_results": {"notes": ["They are fitted to E = −Σ J e·e over pairs of unit vectors, so a positive J favours parallel spins. There are 7 couplings, out to 8.0 Å, which take in those of longer bonds. Of the couplings, 2 are too small to tell from none, and taken as none. The fit misses the energies by 0.10 meV per spin, where those energies span 41 meV per spin.", "All of one atom's couplings add up to: Cr +40.8 meV. In such a sum each counts as positive where it favours this order. In the model, parallel spins lie 4.3 meV per spin above this order, with the structure held.", "This order isn't quite stable in the model, but cooling it in UppASD finds nothing that is lower by a thousandth of its energy.", "In one direction its order has next to no stiffness, since its layers or chains are hardly coupled or since couplings cancel, and a lone layer or chain of such spins never quite orders. So the Monte Carlo's figure is only an estimate: the temperature at which the order spreads across the finite sample that was simulated, or across one of its layers. Whether and where the real crystal orders would depend on its anisotropy and on quantum fluctuations, which are left out.", "The magnons are from linear spin-wave theory without anisotropy. The long waves' speed in the slowest direction couldn't be settled.", "The remaining notes are on the crystal's structure and ground state.", "The lowest calculated mixture of competing phases rests on the fitted energy of Cr, with which that metal's compounds are usually off by 0.1 eV for each of its atoms, and seldom by over 0.3. Alloys and other metal-rich compounds of Cr are left out in r²SCAN+U, and one of them might lower the mixture."]}, "run_times": {"this_property": ["r²SCAN+U single point, 13 runs (spin-polarised): from 9 s (10 atoms, 75 k-points) to 31 s (20 atoms, 32 k-points) on 4 vCPUs (AMD EPYC), summing to 4.2 min.", "r²SCAN+U single point (20 atoms, 32 k-points, spin-polarised): 12 s on 16 vCPUs (AMD EPYC).", "UppASD, classical Heisenberg Monte Carlo temperature scan with the model's ground state and spin waves (4 spins and 32 couplings per cell, supercells of some thousands of spins): 45 s on 16 vCPUs (AMD EPYC).", "Together these used 32 vCPU-minutes."]}}